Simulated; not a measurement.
{"material": "amorphous SiO₂/largely crystalline HfO₂ with an oxide layer of 75% V and 25% W", "family": "dipole layers between amorphous silica and largely crystalline hafnia", "design": {"dopant": "W", "codopant": "V", "share": 75}, "added_cations_1e14_per_cm2": {"V": 5.44, "W": 1.81}, "method": "Learned potentials made this structure. NEP89 quenched the two films, and PET-MAD relaxed them, and then, with every mass set to 25 u, melted the middle of the stack at 5000 K, held it at 3200 K for 4.5 ps, cooled it to 1400 K in 9 ps and then to 100 K, and relaxed it. r²SCAN at 500 eV (PAW, Γ point, dipole correction) then relaxed it for up to 12 steps, towards 0.12 eV/Å. Atoms tagged 0 stayed where the potentials put them, and those tagged 2 moved as one body. The undoped stacks' and crystalline oxides' values were calculated beforehand in the DFT code, with the same PAW files. A threshold shift is the vacuum step of a blank, which is the same stack with a layer of HfO₂, less this stack's.", "check_against_measurements": "This method missed its check: for six elements, differences between mean shifts were 0.32 V off, where 0.25 was allowed and predicting no change gives 0.44. That supports a large change's direction, and not its size. The other quantities are unchecked. No measured shift was compared for V. No measured shift was compared for W.", "limits": "There is no silicon channel, gate metal or fixed charge, and the layer was put at the interface by hand. The potentials have no explicit long-range electrostatics. PET-MAD's energies favour large dipoles more than r²SCAN's do, so it probably exaggerates differences between layers. The slab's free faces can set its gap. The melt's height is fixed by an assumed volume for each oxide, which the added thickness mostly repeats.", "note": "This is one small glass. Its step scatters from glass to glass by 0.6 to 1.2 V, depending on the layer, so only the mean of many is a prediction. A state's shares are as the DFT code divides it among the atoms, and another division would give other shares.", "zero_of_the_shifts": "The blank only adds HfO₂ to HfO₂, which should shift nothing, yet its vacuum step lies 0.26 ± 0.05 V from that of the stack with no layer, for an unknown cause. So the zero of these shifts is unsure by about that much, and those from the blank were mostly more negative than the measured ones. This layer's mean shift is negative from the blank and positive from the stack with no layer, so the calculation doesn't show which way it moves a threshold.", "threshold_shift_of_all_cells_V": {"mean": -0.19, "standard_error": 0.072, "cells": 119, "mean_from_the_stack_with_no_layer": 0.081}, "r2SCAN": {"vacuum_step_hafnia_less_silica_eV": -0.757, "slab_gap_eV": 1.3, "highest_filled_state_shares": {"O": 0.94, "Si": 0.0, "Hf": 0.06, "V": 0.0, "W": 0.0}, "lowest_empty_state_shares": {"O": 0.22, "Si": 0.0, "Hf": 0.0, "V": 0.76, "W": 0.02}, "threshold_shift_V": -0.01, "largest_force_left_eV_per_angstrom": 0.091, "dopants": {"V": {"effective_coordination_number": 3.69, "oxygen_bond_angstrom": 1.707, "share_of_its_oxygens_on_Si": 0.3, "share_of_its_oxygens_on_Hf": 0.25}, "W": {"effective_coordination_number": 3.82, "oxygen_bond_angstrom": 1.776, "share_of_its_oxygens_on_Si": 0.12, "share_of_its_oxygens_on_Hf": 0.5}}, "Si_O_Si_bridges": 44, "oxygens_on_one_Si": 8, "O_O_bonds": 0}, "structure_from_the_learned_potentials": {"cell_angstrom": [10.5, 10.5, 30.0], "elements": "O Si Si O O Si Si O O Si O O O O O O Si Si O O O O O Si O O O O O Si O O Si Si Si O O O O O Si O Si O O Si O Si O O O O O O Si Si Si O Si O Si O O O O O Si Si Si O O O O O Hf O O O O O Hf O Hf O Hf O O O O Hf O O O O O Hf O Hf Hf O Hf O O Hf Hf O O O O Hf O O Hf O O Hf Hf O Hf Hf O Hf Hf O O O Hf O O O O Hf O Hf O O Hf Hf O O O O O O V V V O O V O O V O O W O O O W V O O O O O O O O O O O O", "tags": "10001001011011011111001100001111101001110010110010011001110010110010011122221221212122121122222112222121121211221221121211111121211221122211111111111111111111111111111111111", "positions_angstrom": [[0.908, 5.386, 9.273], [0.858, 0.258, 6.449], [0.683, 7.931, 6.101], [0.767, 7.976, 7.731], [6.376, 3.135, 15.486], [5.648, 7.048, 6.356], [1.409, 3.101, 6.514], [2.435, 8.1, 12.413], [6.904, 7.275, 5.303], [6.577, 1.341, 11.714], [10.386, 8.894, 12.128], [8.52, 2.298, 7.976], [6.758, 1.987, 13.172], [6.818, 10.255, 11.847], [2.857, 6.079, 7.821], [2.538, 0.827, 12.127], [0.955, 8.127, 13.074], [7.164, 1.871, 14.734], [10.007, 6.691, 10.773], [4.068, 9.578, 10.9], [10.346, 3.455, 6.256], [1.143, 9.414, 5.567], [3.173, 1.448, 9.64], [9.61, 8.265, 10.841], [4.306, 6.373, 5.7], [8.108, 4.556, 6.755], [7.948, 8.412, 7.388], [8.141, 2.042, 5.503], [8.042, 8.202, 10.997], [8.097, 2.979, 9.437], [0.543, 2.223, 13.424], [3.275, 6.86, 10.201], [3.022, 8.295, 10.913], [8.178, 8.204, 5.767], [6.632, 8.937, 10.944], [1.36, 10.481, 7.972], [1.685, 6.778, 5.573], [5.031, 1.522, 11.313], [6.34, 9.35, 9.4], [9.276, 7.021, 15.33], [8.206, 0.493, 6.057], [6.148, 6.028, 7.504], [10.147, 2.838, 14.636], [6.993, 0.261, 7.152], [1.357, 2.785, 10.897], [3.701, 0.678, 10.977], [1.627, 2.932, 8.101], [8.802, 3.104, 6.58], [9.951, 9.207, 9.564], [5.395, 8.51, 7.085], [6.852, 3.969, 9.006], [9.308, 3.943, 10.037], [1.888, 8.959, 10.012], [9.749, 0.4, 6.571], [2.838, 5.842, 6.227], [2.322, 2.836, 9.555], [9.843, 5.478, 9.708], [2.273, 5.418, 12.049], [6.639, 9.308, 7.82], [1.596, 1.596, 5.881], [1.776, 2.247, 12.379], [2.412, 4.269, 5.941], [5.715, 7.784, 11.678], [7.585, 1.962, 10.584], [9.667, 7.594, 5.578], [8.064, 9.692, 5.062], [2.532, 5.668, 9.331], [0.899, 9.18, 8.822], [7.376, 5.182, 8.072], [8.609, 6.006, 8.765], [9.793, 4.399, 14.387], [3.19, 4.217, 9.697], [4.572, 6.574, 23.127], [4.242, 8.323, 24.938], [3.093, 10.073, 24.512], [7.05, 4.824, 24.891], [8.568, 9.594, 18.923], [9.495, 8.326, 24.935], [7.093, 10.077, 22.932], [2.745, 5.679, 14.654], [0.429, 1.324, 23.405], [3.689, 6.593, 19.42], [5.686, 4.823, 23.413], [8.536, 8.353, 21.1], [3.096, 3.073, 24.509], [1.798, 4.829, 24.888], [2.043, 5.302, 17.212], [7.099, 6.568, 22.93], [4.269, 6.914, 16.576], [4.661, 1.378, 19.586], [4.569, 3.074, 23.119], [4.568, 10.076, 23.127], [9.82, 6.577, 23.122], [1.797, 1.324, 24.878], [9.494, 4.829, 24.938], [2.015, 10.162, 20.812], [0.841, 6.555, 19.395], [8.349, 6.574, 24.515], [5.684, 1.326, 23.416], [9.492, 1.319, 24.933], [8.348, 3.075, 24.52], [0.258, 8.114, 17.465], [1.844, 3.078, 22.925], [1.927, 2.959, 20.799], [4.582, 4.709, 19.709], [7.099, 3.074, 22.933], [3.238, 1.358, 21.034], [9.82, 3.078, 23.13], [0.775, 1.352, 21.345], [7.508, 10.129, 20.709], [9.814, 10.074, 23.117], [7.053, 8.323, 24.883], [10.025, 5.04, 19.514], [1.844, 10.071, 22.924], [1.848, 6.573, 22.925], [7.335, 2.952, 20.889], [7.44, 6.636, 20.759], [4.238, 1.328, 24.937], [4.582, 8.396, 19.72], [3.096, 6.573, 24.513], [5.924, 5.018, 21.222], [7.526, 10.398, 17.372], [2.157, 6.576, 20.884], [0.788, 9.93, 19.365], [0.642, 4.754, 21.244], [6.009, 3.096, 19.409], [0.435, 4.828, 23.41], [3.622, 10.082, 19.284], [1.801, 8.326, 24.882], [4.964, 5.324, 12.841], [0.726, 8.26, 21.32], [8.347, 10.073, 24.514], [7.05, 1.328, 24.892], [10.108, 8.355, 19.555], [5.995, 8.321, 21.134], [4.24, 4.819, 24.932], [0.433, 8.327, 23.407], [5.682, 8.325, 23.413], [8.804, 6.639, 19.25], [6.188, 10.364, 19.066], [7.12, 5.798, 16.288], [5.919, 1.264, 21.272], [4.869, 1.718, 17.391], [3.413, 3.076, 19.274], [3.254, 4.877, 13.147], [10.008, 2.734, 17.668], [3.31, 5.328, 16.298], [0.5, 3.081, 19.108], [8.769, 1.592, 17.723], [5.05, 3.153, 16.615], [5.79, 7.382, 14.398], [9.04, 9.832, 16.068], [6.109, 6.664, 13.017], [6.642, 8.54, 16.919], [6.147, 6.745, 18.936], [0.231, 9.281, 16.153], [2.951, 3.16, 13.08], [4.885, 4.724, 17.505], [0.352, 2.728, 16.104], [6.056, 6.874, 17.066], [9.356, 6.067, 14.067], [7.807, 6.161, 13.116], [8.442, 4.67, 20.746], [3.23, 8.369, 21.143], [9.216, 4.196, 17.734], [0.284, 6.646, 13.269], [8.765, 2.047, 14.728], [3.146, 4.752, 21.112], [8.444, 1.378, 20.688], [1.046, 8.802, 14.531], [6.763, 0.618, 15.621], [1.139, 0.128, 16.66], [3.634, 3.528, 15.751]]}, "structure_after_r2SCAN": {"cell_angstrom": [10.5, 10.5, 30.0], "elements": "O Si Si O O Si Si O O Si O O O O O O Si Si O O O O O Si O O O O O Si O O Si Si Si O O O O O Si O Si O O Si O Si O O O O O O Si Si Si O Si O Si O O O O O Si Si Si O O O O O Hf O O O O O Hf O Hf O Hf O O O O Hf O O O O O Hf O Hf Hf O Hf O O Hf Hf O O O O Hf O O Hf O O Hf Hf O Hf Hf O Hf Hf O O O Hf O O O O Hf O Hf O O Hf Hf O O O O O O V V V O O V O O V O O W O O O W V O O O O O O O O O O O O", "tags": "10001001011011011111001100001111101001110010110010011001110010110010011122221221212122121122222112222121121211221221121211111121211221122211111111111111111111111111111111111", "positions_angstrom": [[0.933, 5.383, 9.306], [0.858, 0.258, 6.449], [0.683, 7.931, 6.101], [0.767, 7.976, 7.731], [6.59, 3.028, 15.578], [5.648, 7.048, 6.356], [1.409, 3.101, 6.514], [2.533, 8.086, 12.389], [6.904, 7.275, 5.303], [6.589, 1.342, 11.736], [10.492, 8.868, 12.147], [8.52, 2.298, 7.976], [6.78, 1.943, 13.212], [6.78, 10.252, 11.853], [2.857, 6.079, 7.821], [2.59, 0.784, 12.079], [1.068, 8.088, 13.077], [7.288, 1.76, 14.746], [10.009, 6.692, 10.772], [4.114, 9.567, 10.825], [10.346, 3.455, 6.256], [1.143, 9.414, 5.567], [3.219, 1.436, 9.593], [9.671, 8.277, 10.872], [4.306, 6.373, 5.7], [8.108, 4.556, 6.755], [7.948, 8.412, 7.388], [8.141, 2.042, 5.503], [8.113, 8.279, 11.096], [8.1, 2.981, 9.443], [0.653, 2.173, 13.413], [3.326, 6.845, 10.174], [3.072, 8.283, 10.874], [8.178, 8.204, 5.767], [6.671, 8.93, 10.951], [1.36, 10.481, 7.972], [1.685, 6.778, 5.573], [5.054, 1.538, 11.296], [6.396, 9.332, 9.403], [9.396, 6.92, 15.312], [8.206, 0.493, 6.057], [6.148, 6.028, 7.504], [10.244, 2.772, 14.619], [6.993, 0.261, 7.152], [1.437, 2.782, 10.897], [3.75, 0.665, 10.93], [1.627, 2.932, 8.101], [8.802, 3.104, 6.58], [9.97, 9.226, 9.587], [5.395, 8.51, 7.085], [6.852, 3.969, 9.006], [9.317, 3.945, 10.033], [1.904, 8.916, 9.992], [9.749, 0.4, 6.571], [2.838, 5.842, 6.227], [2.367, 2.826, 9.534], [9.856, 5.479, 9.708], [2.458, 5.393, 12.06], [6.639, 9.308, 7.82], [1.596, 1.596, 5.881], [1.872, 2.217, 12.368], [2.412, 4.269, 5.941], [5.78, 7.722, 11.613], [7.597, 1.973, 10.604], [9.667, 7.594, 5.578], [8.064, 9.692, 5.062], [2.559, 5.654, 9.331], [0.899, 9.18, 8.822], [7.376, 5.182, 8.072], [8.615, 6.002, 8.764], [9.878, 4.328, 14.348], [3.236, 4.205, 9.658], [4.755, 6.475, 23.152], [4.425, 8.224, 24.963], [3.277, 9.975, 24.537], [7.234, 4.725, 24.917], [8.721, 9.486, 18.928], [9.678, 8.228, 24.96], [7.277, 9.978, 22.958], [2.9, 5.569, 14.663], [0.613, 1.225, 23.431], [3.856, 6.496, 19.45], [5.87, 4.724, 23.439], [8.716, 8.269, 21.124], [3.28, 2.974, 24.535], [1.982, 4.73, 24.913], [2.258, 5.169, 17.243], [7.283, 6.469, 22.956], [4.441, 6.821, 16.554], [4.823, 1.281, 19.616], [4.753, 2.975, 23.144], [4.751, 9.978, 23.153], [10.004, 6.478, 23.148], [1.98, 1.225, 24.903], [9.677, 4.73, 24.964], [2.178, 10.069, 20.836], [1.011, 6.446, 19.404], [8.533, 6.475, 24.54], [5.868, 1.227, 23.442], [9.675, 1.221, 24.959], [8.531, 2.976, 24.546], [0.435, 8.024, 17.472], [2.027, 2.979, 22.951], [2.097, 2.862, 20.822], [4.752, 4.619, 19.754], [7.283, 2.976, 22.959], [3.42, 1.268, 21.062], [10.003, 2.979, 23.155], [0.957, 1.259, 21.357], [7.678, 10.04, 20.736], [9.997, 9.975, 23.142], [7.236, 8.225, 24.909], [10.191, 4.939, 19.536], [2.027, 9.972, 22.95], [2.032, 6.475, 22.951], [7.499, 2.861, 20.913], [7.626, 6.543, 20.806], [4.422, 1.23, 24.963], [4.74, 8.301, 19.776], [3.279, 6.474, 24.538], [6.11, 4.909, 21.246], [7.669, 10.279, 17.398], [2.322, 6.472, 20.906], [0.944, 9.832, 19.385], [0.826, 4.654, 21.251], [6.185, 3.004, 19.404], [0.618, 4.729, 23.436], [3.783, 9.984, 19.323], [1.984, 8.227, 24.908], [5.134, 5.244, 12.843], [0.905, 8.157, 21.334], [8.531, 9.974, 24.539], [7.234, 1.229, 24.918], [10.282, 8.256, 19.575], [6.175, 8.224, 21.163], [4.424, 4.721, 24.958], [0.617, 8.229, 23.432], [5.866, 8.226, 23.439], [8.97, 6.54, 19.283], [6.349, 10.276, 19.086], [7.251, 5.697, 16.266], [6.097, 1.175, 21.288], [5.033, 1.616, 17.405], [3.586, 2.988, 19.294], [3.416, 4.806, 13.156], [10.152, 2.644, 17.673], [3.513, 5.236, 16.31], [0.666, 2.978, 19.096], [8.919, 1.497, 17.718], [5.26, 3.075, 16.691], [5.928, 7.376, 14.303], [9.204, 9.732, 16.105], [6.244, 6.613, 12.956], [6.778, 8.412, 16.938], [6.324, 6.633, 18.983], [0.404, 9.218, 16.185], [3.062, 3.098, 13.081], [5.068, 4.668, 17.543], [0.448, 2.67, 16.083], [6.214, 6.744, 17.117], [9.479, 6.001, 14.028], [7.943, 6.104, 13.066], [8.624, 4.565, 20.775], [3.408, 8.268, 21.187], [9.346, 4.101, 17.774], [0.415, 6.595, 13.24], [8.885, 1.94, 14.653], [3.332, 4.657, 21.15], [8.609, 1.289, 20.694], [1.182, 8.746, 14.535], [6.922, 0.488, 15.62], [1.288, 0.08, 16.703], [3.886, 3.462, 15.752]]}, "run_times": ["melt and quench of 2 cells with the learned potential PET-MAD, 64 runs (173 atoms): 3,516 to 6,441 s each on 4 vCPUs (AMD EPYC).", "r²SCAN relaxation, 128 runs (173 atoms): 107 to 1,546 s each on 16 vCPUs (AMD EPYC, Intel Xeon).", "HSE06 single point, 4 runs (173 atoms): 647 to 3,188 s each on 16 vCPUs (AMD EPYC, Intel Xeon)."]}